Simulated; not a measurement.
{"formula": "Pd7AgAu4", "space_group": "P-1", "property": "electric field gradients and quadrupole couplings", "method": {"name": "r²SCAN", "program": "dft", "known_error": "In our tests on 74 crystals, none a known magnet or with a U, 83 quadrupole couplings lay typically 10% from the measured ones, but small ones can be far off, and in four salts with nearly degenerate d orbitals Fe's Mössbauer splittings were mostly 1.6 to 3 times too large."}, "notes": ["Spin–orbit coupling is left out, which can move the gradients at and beside Au. In our tests it moved some heavy elements' by next to nothing, and Bi's in Bi₂Se₃ by over half.", "The gradients are those of the magnetic state, whose order, uneven filling of the orbitals or slight distortion can give a site a gradient or an asymmetry that the structure's symmetry forbids. An NQR line leaves out the hyperfine field of that order, which would split it."], "caution": "Some of these results are doubtful; see the notes after them.", "values": {"sites": null}, "structure": {"cell": {"a": 4.907, "b": 5.627, "c": 7.462, "alpha": 100.71, "beta": 108.67, "gamma": 90.16}, "sites": [["Pd", "1a", 0, 0, 0], ["Pd", "2i", 0.1684, 0.4168, 0.6681], ["Pd", "2i", 0.3325, 0.8328, 0.3313], ["Pd", "2i", 0.4996, 0.7502, 0.0013], ["Ag", "1c", 0, 0.5, 0], ["Au", "2i", 0.169, 0.9196, 0.6694], ["Au", "2i", 0.3325, 0.3338, 0.3318]], "relaxed_in": "r²SCAN", "starting_structure": "a calculated one from the Alexandria database"}, "ground_state": {"method": "r²SCAN", "program": "dft", "energy_above_hull_meV_per_atom": 10, "magnetic_order": "ferromagnetic", "kind_of_order_is_decided_in_this_method": false}, "notes_on_the_results": {"notes": ["The gradients are for atoms at rest. Vzz is the tensor's principal value of largest size, in 10²¹ V/m², and η its asymmetry. C_Q is the size of eQVzz/h, for ¹⁹⁷Au, which has spin 3/2 and Q = +547 mb (Stone, IAEA, INDC(NDS)-0833, 2021). A site's number counts its element's sites in the structure's order. None is given as a value, since a gradient at Au didn't settle.", "The gradient at Au1 didn't settle, since its Vzz of about −0.95 changes by 0.25 on a coarser mesh of k-points.", "At Au2, Vzz = +1.47 along its bonds to Ag and Pd and η = 0.52, so ¹⁹⁷Au has C_Q = 19.5 MHz and its NQR line at 10.2 MHz. A coarser mesh of k-points changes it by 13%.", "By Löwdin's projections, Au2's d orbitals hold 9.74 electrons, and dxy + dx²−y² − (dxz + dyz)/2 − dz² is −0.01, with z along the axis of Vzz. These counts move charge from anions to cations, so they compare only between sites with like neighbours, and to about 0.03 electron. A positive imbalance makes Vzz more positive, but uneven p orbitals, which aren't counted, often outweigh it.", "Vzz at other sites: Pd1 −1.52, Pd2 +0.57 (with η = 0.87, so of unsure sign), Pd3 −1.23, Pd4 +2.08, Ag +0.56. Vzz at Pd2 is unsure, since it changes much with the k-points.", "At another element's site that isn't called unsure, a coarser mesh of k-points may change the gradient by up to a quarter, or by 0.04 × 10²¹ V/m² where it is small.", "The remaining notes are on the crystal's structure and ground state.", "DFT often gives a metal weak moments that the real one lacks, so this one's may not be real.", "The moments vanish in a run with spin–orbit coupling, so the magnetic order that is given may exist only without it."]}, "run_times": {"this_property": ["r²SCAN single point with electric field gradients (12 atoms, 1,056 k-points, spin-polarised, 800 eV cutoff): 3.4 min on 32 vCPUs (AMD EPYC).", "r²SCAN single point with electric field gradients (12 atoms, 480 k-points, spin-polarised, 800 eV cutoff): 8.5 min on 16 vCPUs (Intel Xeon).", "r²SCAN single point (12 atoms, 480 k-points, spin-polarised): 4.5 min on 16 vCPUs (Intel Xeon).", "Together these used 5.3 vCPU-hours."]}}